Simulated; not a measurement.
{"formula": "V5Ga2C3", "space_group": "R-3m", "property": "surface energy and work function", "of": {"face": "(0 0 0 1)", "terminations": ["Ga, with V at 2.10 Å, C at 3.20 Å and V at 4.29 Å beneath it as cut", "V, with C at 1.06 Å beneath it as cut"]}, "method": {"name": "r²SCAN on a slab", "program": "dft", "known_error": "In our r²SCAN tests, work functions were 0.2 eV too low on average and up to 0.7 (37 faces of 16 crystals), and five elements' mean surface energies within 21% of measurement; compounds' are untested."}, "notes": ["The surface stress is rough: in our test on one face of a metal, it went from 0.8 to 1.9 N/m with the mesh and the thickness.", "The cut breaks 40.7 V–Ga (2.70 Å) bonds per nm², for the two new faces together.", "The slab's two sides differ, so its energy and stress are their means, and any pair of numbers is in the order of the terminations.", "The slab is bare and stoichiometric. A learned potential (PET-OMat) chose its cut and starting positions, from which r²SCAN relaxed it, with its middle held. A reconstruction may have been missed, and no other thickness was tried."], "values": {"mean_surface_energy_J_per_m2": 2.4, "work_function_eV": [4.29, 4.61], "mean_tensile_surface_stress_averaged_over_directions_N_per_m": 0.6, "outer_atoms_move_out_from_slab_middle_A": [{"Ga": 0.01}, {"V": -0.07}]}, "structure": {"cell": {"a": 2.919, "c": 45.544}, "sites": [["V", "3a", 0, 0, 0], ["V", "6c", 0, 0, 0.1908], ["V", "6c", 0, 0, 0.2831], ["Ga", "6c", 0, 0, 0.0965], ["C", "3b", 0, 0, 0.5], ["C", "6c", 0, 0, 0.3604]], "relaxed_in": "r²SCAN", "starting_structure": "a calculated one, made by putting other elements into a structure from the Materials Project or the Crystallography Open Database and relaxing it with the learned potential PET-OMat", "slab": {"atoms": 10, "thickness_A": 15.2, "surface_cell": {"a": 2.92, "b": 2.92, "gamma": 120.0}}}, "ground_state": {"method": "r²SCAN", "program": "dft", "energy_above_hull_meV_per_atom": 0, "magnetic_order": "none"}, "notes_on_the_results": {"notes": ["Another cut of this face gives 2.5 J/m², as the mean of its two sides."]}, "run_times": {"this_property": ["The learned potential PET-OMat, first guess at the structure, which DFT may not use (10 atoms): 12 s on 4 vCPUs (AMD EPYC).", "The learned potential PET-OMat, screening and relaxations of candidate slabs, 3 runs (at most 112 atoms): from 23 s (1 face) to 4.1 min (14 faces) on 16 vCPUs (Intel Xeon), summing to 6.2 min.", "r²SCAN relaxation in a fixed cell, 2 runs (cell with vacuum, 5 steps): 9 s (10 atoms, 169 k-points) and 38 s (50 atoms, 39 k-points) on 16 vCPUs (AMD EPYC).", "r²SCAN relaxation in a fixed cell (10 atoms, 169 k-points, cell with vacuum, 6 steps): 19 s on 4 vCPUs (AMD EPYC).", "r²SCAN relaxation in a fixed cell (50 atoms, 39 k-points, cell with vacuum, 6 steps): 8 s on one H100 GPU.", "r²SCAN single point, 6 runs: from 10 s (10 atoms, 361 k-points, cell with vacuum) to 4.9 min (50 atoms, 76 k-points, cell with vacuum) on 4 vCPUs, summing to 9.2 min.", "r²SCAN single point (50 atoms, 76 k-points, cell with vacuum): 2.0 min on 16 vCPUs (AMD EPYC).", "Together these used 3.0 vCPU-hours and 8 s of an H100.", "These runs were for 4 cuts of its faces together."]}}